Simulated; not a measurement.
{"property": "formation energy and charge levels of a defect in a 2D semiconductor or insulator", "host": "monolayer HfS₂ (1T)", "formula": "HfS2", "defect": "C on a site of S beside a vacancy on a site of S in the same plane of atoms", "symbol": "C_S–v_S", "series": ["Atoms on a site of S, beside a vacancy on a site of S in the same plane of atoms, in monolayer HfS₂, with what is put in changing", "Monolayers with C on the site of an anion beside a vacancy on the site of an anion in the same plane of atoms, with the host changing"], "method": "Plane-wave PAW DFT in our DFT code, on a free-standing monolayer that repeats only in its plane, with no symmetry and no vibrations. r²SCAN+rVV10 made 72 rough relaxations in a cell of 36 sites at one k-point, from different sites, remade bonds, random moves and net spins, and from the lowest neutral shapes among 120 relaxations in a learned potential. The search had no starts from the learned potential PET-MAD. In 3,051 other cases its starts gave a neutral form over 0.1 eV (4% of a typical gap) below the other first starts' in 1.0%, and such a form of another defect in 2.4%. That test covered only neutral states. r²SCAN+rVV10 relaxed the lowest few at each charge in the main cell of 108 sites at Γ, and HSE06, which has no dispersion here, relaxed the lowest few of those, and each charge's shape at the next. r²SCAN+rVV10 also tried HSE06's lowest. rev-vdW-DF2 relaxed only r²SCAN+rVV10's lowest, or failing that HSE06's. Each of these three functionals has its own lattice, which is held. Forces were brought under 0.025 eV/Å. The charges from −2 to +2 were tried. The screened hybrid is a single point on HSE06's structure. It is r²SCAN with a share of exact exchange that follows the sheet's calculated screening, from 10% at short range to 100% at long range. Spin–orbit coupling is only in the values that name it, which are single points with any moment along the normal. Each listed charge's lowest state in the main cell was tested by our DFT code's search for lower electronic states. A charged cell is corrected to a lone defect by our own form of the dielectric-slab correction (after Komsa and others, Phys. Rev. X 4, 031044), with r²SCAN+rVV10's static polarisabilities and the far atoms' potentials.", "lab_check_and_known_error": "This kind missed its lab check for levels, sites and ionisation energies, and passed it for the type of doping. The levels were measured by tunnelling in Mo and W dichalcogenides on substrates, while these sheets are free, and are themselves uncertain by 0.1 to 0.35 eV. With spin–orbit shifts added, HSE06's one-electron levels missed 21 measured depths by 0.30 eV on average (14% of the gap, against a mark of 10%), mostly by being shallower, and ordered 87% of clearly different pairs rightly. Its charge transition levels missed 12 by 0.29 eV (15%), the screened hybrid's by 0.27 (14%), and both ordered only 55% rightly. HSE06 had the measured type of doping in 24 of 26 cases, and the site, shape or spin in 10 of 14, some of them measured on thicker crystals, and two hosts' ionisation energies missed by 3% on average. Before doubtful measurements were set aside those were 25 of 29, 10 of 15 and, for three hosts, 6%. No formation energy was checked against a measurement. In r²SCAN+rVV10, and mostly in Mo and W dichalcogenides, a cell about twice as large moved formation energies and levels by 0.02 eV on average (under 1% of the mean energy or gap), though a shallow carrier's can move by 0.2. In that functional VASP repeated 49 formation energies to 0.02 eV on average (0.7% of their mean size), and 99 levels to under 0.01 eV (0.3% of the gap). In 59 cases from across this kind, a search with three times the starts found an HSE06 state that was over 0.1 eV lower (4% of a typical gap) at 10 of 195 charges, by up to 0.85 eV, though at none in a Mo or W dichalcogenide.", "definitions": "A defect counts as named while its guests stay near their sites and no other atom leaves its own by most of a bond. Other defects of the same atoms, such as swaps, weren't searched in full. Charge transition levels are thermodynamic, between the lowest shapes and spins found at each charge, and include the weakly screened energy of charging a sheet in vacuum. Of the band gaps, only the screened hybrid's and G₀W₀'s have that energy too, so a level just beyond another method's edge (a negative depth) can be inside a free sheet's gap. The screened hybrid's depths can be a few tenths of an eV too large, as its gap is mostly wider than G₀W₀'s and lacks spin–orbit coupling. A substrate or a dielectric would narrow the gap, and make donors and acceptors shallower. A carrier spreads over the cell if its mean weight on the outer half of the atoms is over 60% of that on all. A charge that is only such a carrier isn't counted, and a method that doesn't hold a charge has no value for its levels. A defect that is positive at mid-gap acts as a donor, and one that is negative as an acceptor, while a neutral one may still be a deep trap. There two charges are given where a level lies within 0.1 eV, and a neutral defect's spread carrier counts as given up. The screening length is 2π times the in-plane polarisability. One-electron levels are Kohn–Sham eigenvalues above that method's valence band, aligned by the far atoms with no charge correction. They're among the ten bands on either side of the last filled one, less those that spread over the cell. Without spin or spin–orbit coupling each holds two electrons. HSE06's solid reservoirs have r²SCAN+rVV10's cells, which are scaled to its own minimum unless they hold layers, chains or molecules. In a limit that is rich in one of the host's elements, the monolayer sets the other's, and no further compound is considered. A method in which the monolayer is unstable against its elements has no such limits. Heights count from the bent sheet, and nearest atoms are in Å from the defect's middle, with z along the normal. Moments are Hirshfeld's. A small v is a vacancy.", "notes": ["At the charge -2, r²SCAN+rVV10 didn't hold a further electron at the defect.", "The charge +3 wasn't tried, and may be stable too."], "host_values": {"lattice_constants_Å": {"HSE06": [3.649], "r²SCAN+rVV10": [3.633], "rev-vdW-DF2": [3.629]}, "bonds_in_HSE06_Å": {"Hf–S": [2.55]}, "band_gap_eV": {"HSE06": 2.18, "screened hybrid": 3.05, "r²SCAN+rVV10": 1.63, "rev-vdW-DF2": 1.22, "r²SCAN+rVV10 with spin–orbit coupling": 1.56, "G₀W₀ from r²SCAN, on HSE06's structure": 3.04}, "valence_band_from_the_vacuum_eV": {"HSE06": -7.06, "screened hybrid": -7.5, "r²SCAN+rVV10": -6.71, "rev-vdW-DF2": -6.52, "r²SCAN+rVV10 with spin–orbit coupling": -6.64}, "static_screening_length_in_r²SCAN+rVV10_Å": 101.8, "carriers_trapped_by_the_perfect_sheet": {"about": "In the same cells and methods, the sheet with no defect was searched for a pair of holes or of electrons that traps itself, from joined atoms and broken bonds, and in HSE06 for a single carrier, from a few distortions. A positive depth means that they are lower trapped than in the band, and a negative one that the state is metastable. No barrier to trapping was calculated, and none of this was checked against a measurement.", "states": [{"carriers": "two holes", "structure_in_HSE06": "Of the host's atoms, these have drawn together: S–S from 3.65 to 2.09 Å. Of the host's atoms, these have drawn apart: Hf–S from 2.55 to 3.66 Å (×2). The sheet bends by 0.2 Å across the cell.", "transition": "(+2/0)", "above_the_valence_band_eV": {"HSE06": -0.27, "screened hybrid": 0.06, "r²SCAN+rVV10": -0.7}}]}, "formation_energy_eV_per_formula_unit": {"HSE06": -5.32, "r²SCAN+rVV10": -5.21, "rev-vdW-DF2": -4.72}}, "formation_energy_when_neutral_eV": {"from graphite and α-S": {"HSE06": 6.88, "r²SCAN+rVV10": 6.97, "rev-vdW-DF2": 6.44}, "on the two limits": "They are lower bounds, since a guest's own compounds with the host's elements may form first, which can raise them by several eV.", "Hf-rich, with C from graphite": {"HSE06": 1.56, "r²SCAN+rVV10": 1.76, "rev-vdW-DF2": 1.72}, "S-rich, with C from graphite": {"HSE06": 6.88, "r²SCAN+rVV10": 6.97, "rev-vdW-DF2": 6.44}}, "energy_to_part_it_into_its_two_neutral_defects_eV": {"HSE06": 2.49, "r²SCAN+rVV10": 2.29, "rev-vdW-DF2": 1.85}, "charge_with_the_Fermi_level_at_mid_gap": {"HSE06": "0", "screened hybrid": "0", "r²SCAN+rVV10": "0", "rev-vdW-DF2": "0"}, "charges_stable_within_the_gap": {"HSE06": [2, 0], "screened hybrid": [2, 0, -1]}, "charge_transition_levels": [{"transition": "(+2/+1)", "caution": "Some of these results are doubtful; see the notes after them.", "from_the_vacuum_eV": {"HSE06": -6.21, "screened hybrid": -6.38, "r²SCAN+rVV10": -6.4, "rev-vdW-DF2": -6.33, "r²SCAN+rVV10 with spin–orbit coupling": -6.39}, "above_the_valence_band_eV": {"HSE06": 0.85, "screened hybrid": 1.11, "r²SCAN+rVV10": 0.31, "rev-vdW-DF2": 0.19, "r²SCAN+rVV10 with spin–orbit coupling": 0.25}, "below_the_conduction_band_eV": {"HSE06": 1.33, "screened hybrid": 1.94, "r²SCAN+rVV10": 1.31, "rev-vdW-DF2": 1.04, "r²SCAN+rVV10 with spin–orbit coupling": 1.32}, "notes_on_the_results": {"caution": ["At the charge +2 the same atoms were 0.2 eV lower as another defect, in r²SCAN+rVV10's rough search, which isn't counted. In HSE06 the charge +1 is never the lowest (negative U)."]}}, {"transition": "(+1/0)", "from_the_vacuum_eV": {"HSE06": -6.59, "screened hybrid": -6.61, "r²SCAN+rVV10": -6.56, "rev-vdW-DF2": -6.65, "r²SCAN+rVV10 with spin–orbit coupling": -6.56}, "above_the_valence_band_eV": {"HSE06": 0.46, "screened hybrid": 0.88, "r²SCAN+rVV10": 0.15, "rev-vdW-DF2": -0.13, "r²SCAN+rVV10 with spin–orbit coupling": 0.08}, "below_the_conduction_band_eV": {"HSE06": 1.72, "screened hybrid": 2.17, "r²SCAN+rVV10": 1.48, "rev-vdW-DF2": 1.36, "r²SCAN+rVV10 with spin–orbit coupling": 1.48}, "notes_on_the_results": {"caution": ["In HSE06 the charge +1 is never the lowest (negative U)."]}}, {"transition": "(0/-1)", "from_the_vacuum_eV": {"HSE06": -4.56, "screened hybrid": -4.62}, "above_the_valence_band_eV": {"HSE06": 2.5, "screened hybrid": 2.87}, "below_the_conduction_band_eV": {"HSE06": -0.31, "screened hybrid": 0.18}}, {"transition": "(+2/0)", "caution": "Some of these results are doubtful; see the notes after them.", "from_the_vacuum_eV": {"HSE06": -6.4, "screened hybrid": -6.5, "r²SCAN+rVV10": -6.48, "rev-vdW-DF2": -6.49, "r²SCAN+rVV10 with spin–orbit coupling": -6.48}, "above_the_valence_band_eV": {"HSE06": 0.66, "screened hybrid": 1.0, "r²SCAN+rVV10": 0.23, "rev-vdW-DF2": 0.03, "r²SCAN+rVV10 with spin–orbit coupling": 0.17}, "below_the_conduction_band_eV": {"HSE06": 1.52, "screened hybrid": 2.06, "r²SCAN+rVV10": 1.4, "rev-vdW-DF2": 1.2, "r²SCAN+rVV10 with spin–orbit coupling": 1.4}, "notes_on_the_results": {"caution": ["At the charge +2 the same atoms were 0.2 eV lower as another defect, in r²SCAN+rVV10's rough search, which isn't counted."]}}], "agreement_of_the_methods": "HSE06, r²SCAN+rVV10 and rev-vdW-DF2 agree on the sign of the formation energy from the elements, and span 0.53 eV, or 8% of the largest. HSE06, screened hybrid, r²SCAN+rVV10 and rev-vdW-DF2 agree on its charge at mid-gap. From the vacuum, the 4 functionals' (+2/+1) levels span 0.19 eV, or 9% of HSE06's gap. From the vacuum, the 4 functionals' (+1/0) levels span 0.09 eV, or 4% of HSE06's gap. From the vacuum, the 2 functionals' (0/-1) levels span 0.06 eV, or 3% of HSE06's gap. From the vacuum, the 4 functionals' (+2/0) levels span 0.10 eV, or 5% of HSE06's gap.", "states": [{"charge": 2, "method": "HSE06", "net_spin_μB": 0, "structure": "One C lies 1.36 Å inwards and 0.48 Å sideways from a site of S, with 1 S at 1.89 Å and 3 Hf at 2.14 (×2) and 2.21 Å. A site of S is empty, and around it Hf–Hf is 4.12, 4.34 and 4.45 Å, against 3.65 Å in the perfect sheet. The two sites are 3.65 Å apart, in one plane of atoms. The sheet bends by 0.3 Å across the cell.", "Bader_charges_e": ["C -1.42"], "one_electron_levels_in_the_gap_eV": {"HSE06": ["0.33: filled, 44% on S, 36% on C, 20% on Hf"], "r²SCAN+rVV10 with spin–orbit coupling": ["0.25 (×2): filled"]}, "charge_correction_eV": 1.88, "nearest_atoms": ["C 0.85 -1.26 -0.09", "S 2.06 -1.88 -1.41", "Hf 0.36 -3.35 -0.12", "Hf 2.29 0.33 -0.07", "Hf -1.08 -0.41 -0.74", "S 0.49 1.38 -1.63", "Hf -3.37 3.40 -0.57", "Hf 0.75 3.52 -0.44", "S -1.43 -2.45 -1.92", "S -2.78 -0.92 1.00", "S -4.80 2.25 1.13", "S 2.15 2.38 1.31", "S 2.21 -4.14 1.39", "S 4.02 -0.87 1.40", "S -3.15 5.23 1.14", "S 0.46 5.34 1.24", "S -2.99 1.17 -1.66", "Hf 4.09 -3.04 0.09", "S -1.42 -4.15 1.34", "S -1.30 4.35 -1.64"]}, {"charge": 1, "method": "HSE06", "net_spin_μB": 1, "structure": "One C lies 0.66 Å inwards and 0.08 Å sideways from a site of S, with 3 Hf at 2.13 (×2) and 2.16 Å. A site of S is empty, and around it Hf–Hf is 4.17, 4.19 and 4.28 Å, against 3.65 Å in the perfect sheet. The two sites are 3.65 Å apart, in one plane of atoms. The sheet bends by 0.3 Å across the cell.", "largest_moments_μB": ["C 0.52", "Hf 0.09", "Hf 0.08", "Hf 0.07", "S 0.07"], "Bader_charges_e": ["C -1.49"], "one_electron_levels_in_the_gap_eV": {"HSE06": ["1.29: down, empty, 38% on C, 34% on Hf, 27% on S"], "r²SCAN+rVV10 with spin–orbit coupling": ["0.65: empty"]}, "charge_correction_eV": 0.48, "nearest_atoms": ["C 0.88 -1.60 0.56", "Hf -0.78 -0.87 -0.58", "Hf 2.62 -0.58 -0.14", "Hf 0.99 -3.65 -0.11", "Hf -2.97 2.80 -0.49", "Hf 1.22 2.79 -0.52", "S 2.82 -2.66 -1.62", "S 0.93 0.61 -1.72", "S -0.91 -2.91 -1.81", "S -2.51 -1.50 1.14", "S 2.62 1.64 1.18", "S 0.94 4.62 1.18", "S -4.41 1.66 1.20", "S -2.69 4.64 1.19", "S 4.51 -1.55 1.32", "S -0.86 -4.68 1.33", "S 2.77 -4.70 1.35", "S -2.66 0.60 -1.61", "S -0.88 3.67 -1.61"], "next_states_found": [{"higher_by_eV": {"HSE06": 0.73}, "net_spin_μB": 1, "structure": "One C lies 1.35 Å inwards and 0.49 Å sideways from a site of S, with 1 S at 1.89 Å and 3 Hf at 2.15 (×2) and 2.20 Å. A site of S is empty, and around it Hf–Hf is 4.13, 4.35 and 4.46 Å, against 3.65 Å in the perfect sheet. The two sites are 3.65 Å apart, in one plane of atoms. The sheet bends by 0.3 Å across the cell."}]}, {"charge": 0, "method": "HSE06", "net_spin_μB": 0, "structure": "One C lies 0.65 Å inwards and 0.07 Å sideways from a site of S, with 3 Hf at 2.04 and 2.06 (×2) Å. A site of S is empty, and around it Hf–Hf is 4.13, 4.19 and 4.29 Å, against 3.65 Å in the perfect sheet. The two sites are 3.65 Å apart, in one plane of atoms. Of the host's atoms, these have drawn together: Hf–Hf from 3.65 to 3.20 Å, Hf–Hf from 3.65 to 3.29 Å and Hf–Hf from 3.65 to 3.30 Å. The sheet bends by 0.2 Å across the cell.", "Bader_charges_e": ["C -1.74"], "one_electron_levels_in_the_gap_eV": {"HSE06": ["0.09: filled, 40% on S, 36% on C, 24% on Hf"], "r²SCAN+rVV10 with spin–orbit coupling": ["0.03 (×2): filled"]}, "nearest_atoms": ["C 0.88 -1.60 0.61", "Hf -0.73 -0.87 -0.41", "Hf 2.54 -0.63 -0.13", "Hf 0.99 -3.54 -0.07", "Hf -2.98 2.79 -0.46", "Hf 1.22 2.77 -0.49", "S 2.86 -2.70 -1.62", "S 0.89 0.63 -1.68", "S -0.93 -2.88 -1.72", "S -2.58 -1.52 1.22", "S 2.64 1.64 1.18", "S 0.94 4.62 1.21", "S -2.71 4.64 1.22", "S -4.44 1.67 1.23", "S 4.52 -1.55 1.32", "S -2.65 0.60 -1.55", "S -0.87 -4.70 1.37", "S 2.78 -4.71 1.37", "S -0.89 3.67 -1.58"]}, {"charge": -1, "method": "HSE06", "net_spin_μB": 1, "structure": "One C lies 0.62 Å inwards and 0.05 Å sideways from a site of S, with 3 Hf at 2.06 Å. A site of S is empty, and around it Hf–Hf is 3.83 (×2) and 3.99 Å, against 3.65 Å in the perfect sheet. The two sites are 3.66 Å apart, in one plane of atoms. Of the host's atoms, these have drawn together: Hf–Hf from 3.65 to 3.24 Å, Hf–Hf from 3.65 to 3.28 Å and Hf–Hf from 3.65 to 3.29 Å. The sheet bends by 0.2 Å across the cell.", "largest_moments_μB": ["Hf 0.25", "Hf 0.25", "Hf 0.18"], "Bader_charges_e": ["C -1.75"], "one_electron_levels_in_the_gap_eV": {"HSE06": ["0.08: up, filled, 39% on C, 36% on S, 25% on Hf", "1.65: up, filled, 64% on Hf, 35% on S", "0.08: down, filled, 39% on C, 36% on S, 25% on Hf"]}, "charge_correction_eV": 0.47, "nearest_atoms": ["C 0.89 -1.58 0.66", "Hf -0.72 -0.75 -0.29", "Hf 2.55 -0.64 -0.10", "Hf 0.95 -3.51 -0.05", "Hf 1.04 2.66 -0.40", "Hf -2.80 2.67 -0.42", "S -0.95 -2.79 -1.66", "S 2.84 -2.70 -1.61", "S 0.93 0.57 -1.72", "S 2.62 1.60 1.23", "S -4.40 1.62 1.24", "S -2.68 4.61 1.24", "S 0.89 4.62 1.25", "S -2.62 -1.52 1.26", "S 4.53 -1.57 1.33", "S -0.88 -4.71 1.37", "S 2.76 -4.72 1.37", "S -2.71 0.52 -1.64", "S -0.89 3.74 -1.68"]}], "lowest_neutral_shapes_of_the_search": [{"method": "r²SCAN+rVV10, roughly, in the small cell", "above_the_lowest_eV": 0.0, "net_spin_μB": 0, "structure": "One C lies 0.60 Å inwards and 0.08 Å sideways from a site of S, with 3 Hf at 2.05 and 2.07 (×2) Å. A site of S is empty, and around it Hf–Hf is 4.08, 4.12 and 4.23 Å, against 3.63 Å in the perfect sheet. The two sites are 3.64 Å apart, in one plane of atoms. Of the host's atoms, these have drawn together: Hf–Hf from 3.63 to 3.20 Å and Hf–Hf from 3.63 to 3.28 Å."}, {"method": "r²SCAN+rVV10, roughly, in the small cell", "above_the_lowest_eV": 2.32, "net_spin_μB": 0, "structure": "One C lies 1.28 Å inwards and 0.52 Å sideways from a site of S, with 1 S at 1.92 Å and 3 Hf at 2.13 (×2) and 2.22 Å. A site of S is empty, and around it Hf–Hf is 4.23, 4.31 and 4.47 Å, against 3.63 Å in the perfect sheet. The two sites are 3.63 Å apart, in one plane of atoms."}], "run_times": ["r²SCAN+rVV10 single point in our DFT code (36 atoms): 14 s on 4 vCPUs (AMD EPYC).", "r²SCAN+rVV10 rough relaxations of the search, up to eight in turn, in our DFT code, 16 runs (35 atoms): 46 to 1,056 s each on 4 vCPUs (AMD EPYC 9755).", "relaxations with a learned potential, and not DFT (35 atoms): 5 s on one shared H100.", "r²SCAN+rVV10 single point in our DFT code, 5 runs (107 to 108 atoms): 43 to 177 s each on 16 vCPUs (AMD EPYC, AMD EPYC 9755).", "r²SCAN+rVV10 relaxation in our DFT code, 10 runs (107 atoms): 166 to 627 s each on 16 vCPUs (AMD EPYC 9755, Intel Xeon 6975P-C, Intel Xeon Platinum 8375C).", "HSE06 single point in our DFT code (108 atoms): 17 s on one H200.", "HSE06 relaxation in our DFT code, 10 runs (107 atoms): 15 to 35 s each on one H100.", "HSE06 search for a lower electronic state in our DFT code, 4 runs (107 atoms): 36 to 46 s each on one H100.", "r²SCAN+rVV10 search for a lower electronic state in our DFT code, 3 runs (107 atoms): 370 to 468 s each on 16 vCPUs (AMD EPYC 9755, Intel Xeon 6975P-C).", "screened hybrid single point in our DFT code (108 atoms): 38 s on one H200.", "screened hybrid single point with a search for a lower electronic state in our DFT code, 4 runs (107 atoms): 44 to 120 s each on one H100.", "rev-vdW-DF2 single point in our DFT code (108 atoms): 30 s on 16 vCPUs (AMD EPYC).", "rev-vdW-DF2 relaxation with a search for a lower electronic state in our DFT code, 4 runs (107 atoms): 160 to 407 s each on 16 vCPUs (AMD EPYC 9755).", "r²SCAN+rVV10 spin–orbit single point in our DFT code (108 atoms): 22 s on one H100.", "r²SCAN+rVV10 spin–orbit single point with a search for a lower electronic state in our DFT code, 3 runs (107 atoms): 21 to 38 s each on one H100."]}